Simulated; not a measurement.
{"series": "Ions by the loss of F from MO3F, in the gas", "what_changes": "the central atom, M", "about": "These values are gathered from the members' own records, and the series may have further members that aren't given here. A pair of members is compared in the methods that have both. The methods disagree on it if two put it in opposite orders, each by more than any stated margin, and it's otherwise too close to tell if one is within that margin. Signs are counted likewise. A percentage is null where the mean size is within the margin. Agreement between methods doesn't show that they're right.", "quantities": [{"quantity": "the threshold at 0 K of dissociative attachment, with the electron on what is lost, in eV", "methods_and_checks": ["A threshold is the least energy that an electron has to bring for the parts at rest, with no barrier or resonance calculated, and a negative one means that the step gives out energy. Single points in PySCF, in a triple-zeta basis with diffuse functions (quadruple zeta for CCSD(T)), on ωB97X-D3(BJ) structures, with a shared spin–orbit shift and, unless the value is vertical, zero-point energy. A member may never have been made. Each ion has the lowest form that any start reached. Other isomers weren't searched for, and may lie lower. Thresholds of attachment aren't checked against measurements."], "members": [{"member": "e⁻ + ReO3F → ReO3 + F⁻", "ωB97M-V": 2.01, "PBE0-D3(BJ)": 2.16, "r²SCAN-D4": 2.36, "B2GP-PLYP-D3(BJ)": 2.18, "CCSD(T)": 2.04}, {"member": "e⁻ + RuO3F → RuO3 + F⁻", "ωB97M-V": -0.48, "PBE0-D3(BJ)": -0.13, "r²SCAN-D4": 0.23, "B2GP-PLYP-D3(BJ)": -0.95, "CCSD(T)": -0.57}, {"member": "e⁻ + OsO3F → OsO3 + F⁻", "ωB97M-V": -0.75, "PBE0-D3(BJ)": -0.45, "r²SCAN-D4": -0.19, "B2GP-PLYP-D3(BJ)": -0.89, "CCSD(T)": -0.81}, {"member": "e⁻ + ClO3F → ClO3 + F⁻", "ωB97M-V": -0.59, "PBE0-D3(BJ)": -0.57, "r²SCAN-D4": -0.58, "B2GP-PLYP-D3(BJ)": -0.77, "CCSD(T)": -0.63}], "agreement": {"margin": 0.05, "all methods": {"on_each_member's_sign": {"agree": 3, "disagree": 1}, "on_each_pair's_order": {"agree": 3, "disagree": 3}}, "PBE0-D3(BJ) against ωB97M-V": {"on_each_member's_sign": {"agree": 4, "disagree": 0}, "on_each_pair's_order": {"agree": 5, "disagree": 1}, "mean_difference": 0.205, "mean_absolute_difference_as_percent_of_the_mean_size": 21.4, "mean_absolute_difference_in_changes_between_members_as_percent_of_their_mean_size": 13.6}, "r²SCAN-D4 against ωB97M-V": {"on_each_member's_sign": {"agree": 3, "disagree": 1}, "on_each_pair's_order": {"agree": 5, "disagree": 1}, "mean_difference": 0.408, "mean_absolute_difference_as_percent_of_the_mean_size": 42.6, "mean_absolute_difference_in_changes_between_members_as_percent_of_their_mean_size": 27.5}, "B2GP-PLYP-D3(BJ) against ωB97M-V": {"on_each_member's_sign": {"agree": 4, "disagree": 0}, "on_each_pair's_order": {"agree": 4, "disagree": 2}, "mean_difference": -0.155, "mean_absolute_difference_as_percent_of_the_mean_size": 25.1, "mean_absolute_difference_in_changes_between_members_as_percent_of_their_mean_size": 23.4}, "CCSD(T) against ωB97M-V": {"on_each_member's_sign": {"agree": 4, "disagree": 0}, "on_each_pair's_order": {"agree": 6, "disagree": 0}, "mean_difference": -0.04, "mean_absolute_difference_as_percent_of_the_mean_size": 5.7, "mean_absolute_difference_in_changes_between_members_as_percent_of_their_mean_size": 4.5}}}, {"quantity": "the threshold at 0 K of dissociative ionisation, in eV", "methods_and_checks": ["A threshold is the least energy that an electron has to bring for the parts at rest, with no barrier or resonance calculated, and a negative one means that the step gives out energy. Single points in PySCF, in a triple-zeta basis with diffuse functions (quadruple zeta for CCSD(T)), on ωB97X-D3(BJ) structures, with a shared spin–orbit shift and, unless the value is vertical, zero-point energy. A member may never have been made. Each ion has the lowest form that any start reached. Other isomers weren't searched for, and may lie lower. The check that follows covers only the members that are marked as within it. On 16 measured thresholds of dissociative ionisation (of halomethanes, three hydrides and three carbonyls), ωB97M-V is off by a mean of 0.25 eV (2.1%), which passes the limit of 3% that was set beforehand, as do its trends."], "members": [{"member": "e⁻ + ReO3F → ReO3⁺ + F + 2 e⁻", "ωB97M-V": 16.1, "PBE0-D3(BJ)": 15.98, "r²SCAN-D4": 16.11, "B2GP-PLYP-D3(BJ)": 15.74, "CCSD(T)": 15.79}, {"member": "e⁻ + RuO3F → RuO3⁺ + F + 2 e⁻", "note": "The double hybrid lies 1.25 eV outside the other functionals' range for this value. Either side may be wrong, as where one determinant describes a species badly. In the reference determinant of CCSD(T), RuO3⁺ is a mixture of spins (⟨S²⟩ is 0.99, against 0.75 for a pure doublet), which makes CCSD(T) and B2GP-PLYP-D3(BJ) less sure.", "ωB97M-V": 13.97, "PBE0-D3(BJ)": 13.95, "r²SCAN-D4": 14.07, "B2GP-PLYP-D3(BJ)": 15.32, "CCSD(T)": 13.73}, {"member": "e⁻ + OsO3F → OsO3⁺ + F + 2 e⁻", "note": "In the reference determinant of B2GP-PLYP-D3(BJ), OsO3⁺ is a mixture of spins (⟨S²⟩ is 0.93, against 0.75 for a pure doublet), which makes B2GP-PLYP-D3(BJ) less sure.", "ωB97M-V": 13.95, "PBE0-D3(BJ)": 13.91, "r²SCAN-D4": 13.99, "B2GP-PLYP-D3(BJ)": 13.85, "CCSD(T)": 13.65}, {"member": "e⁻ + ClO3F → ClO3⁺ + F + 2 e⁻", "ωB97M-V": 13.79, "PBE0-D3(BJ)": 13.75, "r²SCAN-D4": 13.7, "B2GP-PLYP-D3(BJ)": 13.52, "CCSD(T)": 13.62}], "agreement": {"margin": 0.05, "all methods": {"on_each_member's_sign": {"agree": 4, "disagree": 0}, "on_each_pair's_order": {"agree": 4, "disagree": 0, "too_close_to_tell": 2}}, "PBE0-D3(BJ) against ωB97M-V": {"on_each_member's_sign": {"agree": 4, "disagree": 0}, "on_each_pair's_order": {"agree": 5, "disagree": 0, "too_close_to_tell": 1}, "mean_difference": -0.055, "mean_absolute_difference_as_percent_of_the_mean_size": 0.4, "mean_absolute_difference_in_changes_between_members_as_percent_of_their_mean_size": 4.3}, "r²SCAN-D4 against ωB97M-V": {"on_each_member's_sign": {"agree": 4, "disagree": 0}, "on_each_pair's_order": {"agree": 5, "disagree": 0, "too_close_to_tell": 1}, "mean_difference": 0.015, "mean_absolute_difference_as_percent_of_the_mean_size": 0.4, "mean_absolute_difference_in_changes_between_members_as_percent_of_their_mean_size": 8.6}, "B2GP-PLYP-D3(BJ) against ωB97M-V": {"on_each_member's_sign": {"agree": 4, "disagree": 0}, "on_each_pair's_order": {"agree": 5, "disagree": 0, "too_close_to_tell": 1}, "mean_difference": 0.155, "mean_absolute_difference_as_percent_of_the_mean_size": 3.6, "mean_absolute_difference_in_changes_between_members_as_percent_of_their_mean_size": 76.3}, "CCSD(T) against ωB97M-V": {"on_each_member's_sign": {"agree": 4, "disagree": 0}, "on_each_pair's_order": {"agree": 4, "disagree": 0, "too_close_to_tell": 2}, "mean_difference": -0.255, "mean_absolute_difference_as_percent_of_the_mean_size": 1.8, "mean_absolute_difference_in_changes_between_members_as_percent_of_their_mean_size": 6.9}}}, {"quantity": "the threshold at 0 K of dissociative attachment, with the electron on what remains, in eV", "methods_and_checks": ["A threshold is the least energy that an electron has to bring for the parts at rest, with no barrier or resonance calculated, and a negative one means that the step gives out energy. Single points in PySCF, in a triple-zeta basis with diffuse functions (quadruple zeta for CCSD(T)), on ωB97X-D3(BJ) structures, with a shared spin–orbit shift and, unless the value is vertical, zero-point energy. A member may never have been made. Each ion has the lowest form that any start reached. Other isomers weren't searched for, and may lie lower. Thresholds of attachment aren't checked against measurements."], "members": [{"member": "e⁻ + ReO3F → ReO3⁻ + F", "ωB97M-V": 1.73, "PBE0-D3(BJ)": 1.99, "r²SCAN-D4": 2.41, "B2GP-PLYP-D3(BJ)": 2.15, "CCSD(T)": 1.89}, {"member": "e⁻ + RuO3F → RuO3⁻ + F", "note": "In the reference determinant of B2GP-PLYP-D3(BJ), RuO3⁻ is a mixture of spins (⟨S²⟩ is 0.97, against 0.75 for a pure doublet), which makes B2GP-PLYP-D3(BJ) less sure.", "ωB97M-V": -0.33, "PBE0-D3(BJ)": -0.05, "r²SCAN-D4": 0.52, "B2GP-PLYP-D3(BJ)": -0.04, "CCSD(T)": -0.03}, {"member": "e⁻ + OsO3F → OsO3⁻ + F", "ωB97M-V": 0.07, "PBE0-D3(BJ)": 0.3, "r²SCAN-D4": 0.73, "B2GP-PLYP-D3(BJ)": 0.28, "CCSD(T)": 0.22}, {"member": "e⁻ + ClO3F → ClO3⁻ + F", "ωB97M-V": -1.37, "PBE0-D3(BJ)": -1.24, "r²SCAN-D4": -1.05, "B2GP-PLYP-D3(BJ)": -1.47, "CCSD(T)": -1.41}], "agreement": {"margin": 0.05, "all methods": {"on_each_member's_sign": {"agree": 3, "disagree": 1}, "on_each_pair's_order": {"agree": 6, "disagree": 0}}, "PBE0-D3(BJ) against ωB97M-V": {"on_each_member's_sign": {"agree": 3, "disagree": 0, "too_close_to_tell": 1}, "on_each_pair's_order": {"agree": 6, "disagree": 0}, "mean_difference": 0.225, "mean_absolute_difference_as_percent_of_the_mean_size": 25.7, "mean_absolute_difference_in_changes_between_members_as_percent_of_their_mean_size": 4.9}, "r²SCAN-D4 against ωB97M-V": {"on_each_member's_sign": {"agree": 3, "disagree": 1}, "on_each_pair's_order": {"agree": 6, "disagree": 0}, "mean_difference": 0.628, "mean_absolute_difference_as_percent_of_the_mean_size": 71.7, "mean_absolute_difference_in_changes_between_members_as_percent_of_their_mean_size": 16.6}, "B2GP-PLYP-D3(BJ) against ωB97M-V": {"on_each_member's_sign": {"agree": 3, "disagree": 0, "too_close_to_tell": 1}, "on_each_pair's_order": {"agree": 6, "disagree": 0}, "mean_difference": 0.205, "mean_absolute_difference_as_percent_of_the_mean_size": 29.1, "mean_absolute_difference_in_changes_between_members_as_percent_of_their_mean_size": 16.9}, "CCSD(T) against ωB97M-V": {"on_each_member's_sign": {"agree": 3, "disagree": 0, "too_close_to_tell": 1}, "on_each_pair's_order": {"agree": 6, "disagree": 0}, "mean_difference": 0.143, "mean_absolute_difference_as_percent_of_the_mean_size": 18.6, "mean_absolute_difference_in_changes_between_members_as_percent_of_their_mean_size": 10.6}}}]}